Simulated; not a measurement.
{"formula": "La2NiIr3Al4", "space_group": "P-4m2", "property": "optical response and colour of a metal", "method": {"name": "r²SCAN", "program": "dft", "known_error": "In our tests on 21 metals, its reflectance near 633 nm missed the measured one by 4 percentage points in the median, but by 19 to 28 in copper, TiN and AuAl₂, and in an earlier test by 38 in VN."}, "notes": ["The spectrum is that of independent particles, without local fields or spin–orbit coupling. The free electrons' damping isn't calculated, but taken as 0.1 eV. The transitions between bands are smeared by 0.1 eV, and their lifetimes, which would smooth peaks and dips, are left out.", "A reflectance is a flat surface's at normal incidence, and the colour is that of its mirror reflection in daylight. They and ε are means over polarisations. The film is free-standing and has that mean ε, and the sunlight is AM1.5G. The sphere is far smaller than the wavelength, and a value for a range is a mean over photon energy. The dip is the lowest clear local minimum from 390 to 750 nm, and its place is only rough.", "r²SCAN misplaces the f levels of La, so the transitions from or to them are unreliable.", "The lowest plasmon is taken as the first energy at which ε₁ rises through zero with an ε₂ under 2, or under 5 if that zero is sharp. The strongest peak of energy loss can lie far higher. Over 8 eV ε₁ often grazes zero, so the plasmon can be many eV wide, and another zero could have counted. Its energy hasn't been tested against measurement."], "structure": {"cell": {"a": 4.221, "c": 10.437}, "sites": [["La", "2g", 0, 0.5, 0.2438], ["Ni", "1a", 0, 0, 0], ["Ir", "1b", 0.5, 0.5, 0], ["Ir", "2g", 0, 0.5, 0.6358], ["Al", "1c", 0.5, 0.5, 0.5], ["Al", "1d", 0, 0, 0.5], ["Al", "2g", 0, 0.5, 0.8829]], "relaxed_in": "r²SCAN", "starting_structure": "a calculated one from the Alexandria database"}, "values": {"unscreened_plasma_energy_of_free_electrons_eV": 3.98, "least_unscreened_plasma_energy_over_polarisations_eV": 3.29, "polarisation_of_plasmon_and_onset": "across c", "lowest_plasmon_eV": 14.66, "interband_onset_eV": null, "reflectance_percent": {"450 nm": 55, "550 nm": 50, "633 nm": 51, "650 nm": 52}, "permittivity_at_633_nm": {"ε1": 0.97, "ε2": 18}, "dip_in_reflectance": {"wavelength_nm": 570, "reflectance_percent": 49}, "interband_ε2": {"0.5 eV": 67, "0.75 eV": 45, "1 eV": 30, "1.25 eV": 22, "1.5 eV": 22, "2 eV": 18, "3 eV": 15, "5 eV": 6.3}, "colour_CIELAB": {"L*": 77, "a*": 0, "b*": -4, "C*": 4}, "sunlight_absorbed_by_an_opaque_piece_percent": 41, "daylight_through_a_10_nm_film_percent": 24, "width_of_hyperbolic_range_eV": 0.0, "absorption_of_a_small_sphere_in_water_um2_per_um3": {"400 to 700 nm": 14, "700 to 1350 nm": 6.1}, "mean_interband_ε2_from_800_to_2500_nm": 35}, "ground_state": {"method": "r²SCAN", "program": "dft", "energy_above_hull_meV_per_atom": 34, "magnetic_order": "none"}, "notes_on_the_results": {"notes": ["The free electrons' plasma energy is 3.98 eV (4.3 across c and 3.3 along c). The plasmon is given for light polarised across c, where the crystal conducts best. That polarisation's ε₁ first rises through zero at 1.72 eV, but with an ε₂ of 19 that is too damped to count as a plasmon. The lowest zero that is sharp, or has little loss, is the plasmon at 14.66 eV.", "For light polarised across c, the ε₂ of the transitions between bands is already over 1 at 0.3 eV, the lowest energy that is looked at, so no onset is given. A clear window, in which it stays under 1 just above the plasmon, is looked for only where the plasmon lies under 5 eV.", "At 633 nm, by axis, ε is 2.6 + 20i across c and −2.3 + 13i along c.", "The absorption of a small sphere of it in water has no strong, clear peak between 0.5 and 5 eV, but rises to 78 μm² per μm³ by 5 eV. The sphere's plasmon needs ε₁ near −3.5 and a small ε₂.", "From 6.74 eV to 7.26 eV, ε₁ is negative for one polarisation and positive for another, and that is the widest of several such stretches. But to count as hyperbolic it has to be larger in size than ε₂ in both, and no such range is 0.05 eV wide. Within that stretch it comes nearest at 7.07 eV, where ε is 0.50 + 4.8i across c and −0.45 + 4.2i along c."]}, "run_times": {"this_property": ["r²SCAN single point with independent-particle optics (10 atoms, 300 k-points, 75-point k-mesh for the optics, 156 bands, k·p interpolation between the k-points): 89 s on 4 vCPUs (AMD EPYC)."]}}